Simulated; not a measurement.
{"material": "amorphous SiO₂/largely crystalline HfO₂ with an oxide layer of 75% Ga and 25% C", "family": "dipole layers between amorphous silica and largely crystalline hafnia", "design": {"dopant": "C", "codopant": "Ga", "share": 75}, "added_cations_1e14_per_cm2": {"C": 1.81, "Ga": 5.44}, "method": "Learned potentials made this structure. NEP89 quenched the two films, and PET-MAD relaxed them, and then, with every mass set to 25 u, melted the middle of the stack at 5000 K, held it at 3200 K for 4.5 ps, cooled it to 1400 K in 9 ps and then to 100 K, and relaxed it. r²SCAN at 500 eV (PAW, Γ point, dipole correction) then relaxed it for up to 12 steps, towards 0.12 eV/Å. Atoms tagged 0 stayed where the potentials put them, and those tagged 2 moved as one body. The undoped stacks' and crystalline oxides' values were calculated beforehand in the DFT code, with the same PAW files. A threshold shift is the vacuum step of a blank, which is the same stack with a layer of HfO₂, less this stack's. In trials with C alone, no chain of bonds joined the silica to the hafnia in 12 of 16 cells. The shift of such a cell is that of two separate faces with the oxide between them, and not of a bonded gate stack. About half of the carbon was free CO₂.", "check_against_measurements": "This method missed its check: for six elements, differences between mean shifts were 0.32 V off, where 0.25 was allowed and predicting no change gives 0.44. That supports a large change's direction, and not its size. The other quantities are unchecked. No measured shift was compared for C. No measured shift was compared for Ga.", "limits": "There is no silicon channel, gate metal or fixed charge, and the layer was put at the interface by hand. The potentials have no explicit long-range electrostatics. PET-MAD's energies favour large dipoles more than r²SCAN's do, so it probably exaggerates differences between layers. The slab's free faces can set its gap. The melt's height is fixed by an assumed volume for each oxide, which the added thickness mostly repeats.", "note": "This is one small glass. Its step scatters from glass to glass by 0.6 to 1.2 V, depending on the layer, so only the mean of many is a prediction. A state's shares are as the DFT code divides it among the atoms, and another division would give other shares.", "zero_of_the_shifts": "The blank only adds HfO₂ to HfO₂, which should shift nothing, yet its vacuum step lies 0.26 ± 0.05 V from that of the stack with no layer, for an unknown cause. So the zero of these shifts is unsure by about that much, and those from the blank were mostly more negative than the measured ones.", "threshold_shift_of_all_cells_V": {"mean": 0.051, "standard_error": 0.082, "cells": 126, "mean_from_the_stack_with_no_layer": 0.314}, "r2SCAN": {"vacuum_step_hafnia_less_silica_eV": -0.911, "slab_gap_eV": 4.138, "highest_filled_state_shares": {"Si": 0.0, "O": 0.95, "Hf": 0.05, "C": 0.0, "Ga": 0.0}, "lowest_empty_state_shares": {"Si": 0.01, "O": 0.58, "Hf": 0.16, "C": 0.02, "Ga": 0.23}, "threshold_shift_V": -1.006, "largest_force_left_eV_per_angstrom": 0.517, "dopants": {"C": {"effective_coordination_number": 2.49, "oxygen_bond_angstrom": 1.221, "share_of_its_oxygens_on_Si": 0.0, "share_of_its_oxygens_on_Hf": 0.2}, "Ga": {"effective_coordination_number": 4.19, "oxygen_bond_angstrom": 1.888, "share_of_its_oxygens_on_Si": 0.05, "share_of_its_oxygens_on_Hf": 0.74}}, "Si_O_Si_bridges": 47, "oxygens_on_one_Si": 2, "O_O_bonds": 0}, "structure_from_the_learned_potentials": {"cell_angstrom": [10.5, 10.5, 29.0], "elements": "Si Si O O Si O Si O O O O O Si O O O Si O O O O Si O O Si O O O O O Si O O O O O O Si O O Si O O O Si O O O O O O Si O Si O O O Si O Si Si O Si Si Si Si Si O Si O Si O O O O Hf O Hf O O Hf O O Hf Hf Hf O Hf Hf O Hf O O O O O O O O Hf Hf O O O Hf Hf O Hf O O O O O Hf O O Hf Hf O O O Hf O O O O O Hf O O O Hf Hf O O O O Hf Hf Hf O O O O O C Ga O O Ga C Ga Ga O O O O O O O Ga O Ga O O", "tags": "111011001010100101001111001110011000111011100111001000000111101000000110222122221111121121111222212122212212221121122211112111211122212211212121111111111111111111111", "positions_angstrom": [[9.637, 7.535, 11.666], [9.969, 4.635, 11.337], [9.407, 7.592, 10.064], [8.092, 8.083, 7.768], [0.217, 2.888, 9.078], [2.303, 3.725, 16.383], [3.524, 4.917, 7.794], [3.116, 3.634, 6.849], [2.124, 9.431, 10.792], [4.098, 6.416, 5.302], [6.138, 1.642, 11.806], [0.769, 2.7, 5.873], [1.342, 9.7, 12.232], [2.774, 8.664, 6.272], [2.64, 6.227, 7.435], [7.677, 1.471, 9.71], [5.498, 5.743, 5.934], [0.212, 4.313, 9.903], [1.29, 6.825, 5.346], [4.812, 10.078, 5.866], [4.449, 8.44, 10.141], [4.449, 4.612, 10.578], [10.37, 6.086, 11.973], [3.963, 0.523, 10.861], [6.309, 0.128, 6.06], [5.06, 5.32, 7.441], [8.343, 4.743, 11.16], [4.317, 6.034, 11.37], [3.399, 4.625, 9.357], [6.863, 2.955, 7.503], [2.055, 2.389, 6.829], [5.191, 2.037, 9.286], [1.946, 9.231, 13.676], [10.346, 6.828, 7.687], [1.585, 2.335, 8.387], [8.13, 5.674, 8.781], [0.884, 0.776, 12.376], [7.504, 0.934, 11.241], [7.209, 2.406, 14.862], [6.619, 6.899, 5.878], [10.276, 1.793, 11.789], [10.386, 1.758, 10.173], [8.276, 7.712, 12.54], [3.594, 10.123, 8.301], [2.75, 7.057, 6.041], [5.993, 4.436, 10.076], [6.608, 6.865, 10.456], [7.308, 9.828, 11.282], [6.418, 1.572, 5.301], [9.166, 7.465, 5.446], [8.772, 1.321, 12.154], [3.431, 10.082, 6.695], [10.021, 4.987, 5.936], [7.791, 7.989, 6.161], [2.642, 0.963, 6.331], [6.151, 4.342, 5.327], [6.517, 0.387, 7.645], [5.216, 7.391, 11.113], [0.017, 8.791, 12.087], [3.503, 9.756, 9.945], [4.825, 1.871, 10.863], [9.66, 3.036, 7.856], [7.272, 5.413, 10.126], [9.029, 7.041, 8.608], [10.364, 6.546, 6.076], [6.956, 3.012, 5.87], [6.589, 1.735, 8.531], [8.534, 3.008, 5.474], [9.867, 3.431, 6.281], [10.385, 3.361, 12.282], [7.126, 8.878, 12.607], [7.341, 9.453, 5.608], [6.011, 7.395, 23.693], [8.404, 9.144, 21.686], [3.204, 0.394, 23.64], [1.652, 8.366, 15.483], [5.682, 2.144, 21.882], [9.821, 0.391, 22.171], [6.011, 0.395, 23.693], [3.154, 9.145, 21.683], [0.244, 7.385, 18.334], [4.314, 9.181, 18.086], [7.745, 5.79, 15.48], [3.192, 2.158, 19.576], [8.584, 2.246, 16.239], [7.155, 9.144, 23.27], [4.081, 5.867, 17.944], [8.348, 2.254, 19.546], [4.569, 7.394, 22.166], [1.823, 3.579, 19.14], [5.467, 7.504, 18.32], [9.92, 3.949, 16.157], [7.159, 9.838, 13.892], [5.682, 5.644, 21.881], [3.153, 2.145, 21.684], [0.762, 0.391, 23.696], [3.153, 5.648, 21.684], [7.076, 0.49, 19.791], [8.452, 3.895, 23.645], [8.251, 5.478, 19.631], [1.907, 5.641, 23.271], [6.011, 3.895, 23.695], [0.432, 9.143, 21.883], [7.009, 7.135, 19.522], [7.156, 5.644, 23.271], [1.907, 2.142, 23.271], [1.554, 8.92, 17.483], [7.156, 2.143, 23.271], [0.761, 3.892, 23.699], [3.202, 3.894, 23.639], [4.292, 7.389, 20.027], [6.832, 9.145, 18.063], [8.403, 2.145, 21.687], [2.939, 9.158, 19.534], [9.606, 9.099, 18.092], [3.203, 7.395, 23.642], [9.819, 7.392, 22.171], [4.57, 3.895, 22.167], [4.359, 0.387, 20.024], [4.154, 3.912, 20.075], [9.582, 7.42, 20.054], [2.884, 5.514, 19.549], [0.431, 5.642, 21.884], [1.489, 1.058, 16.576], [9.595, 3.924, 20.102], [1.798, 7.418, 19.665], [0.431, 2.142, 21.886], [5.736, 0.407, 18.257], [7.157, 3.904, 19.394], [9.089, 0.337, 16.068], [0.763, 7.392, 23.696], [1.908, 9.141, 23.27], [9.819, 3.892, 22.172], [6.012, 0.113, 16.164], [8.452, 7.394, 23.646], [8.453, 0.393, 23.644], [9.599, 0.375, 19.931], [8.22, 9.196, 19.578], [4.571, 0.396, 22.168], [0.319, 0.294, 18.002], [5.682, 9.145, 21.88], [1.84, 0.418, 19.353], [8.403, 5.646, 21.686], [4.294, 4.731, 14.776], [1.401, 5.648, 17.833], [5.192, 4.771, 14.037], [5.73, 1.41, 14.891], [9.222, 6.003, 17.902], [9.958, 2.23, 18.032], [7.606, 9.769, 15.694], [7.232, 6.92, 15.862], [9.506, 5.728, 16.076], [3.02, 1.982, 16.214], [4.132, 1.776, 17.788], [2.923, 6.976, 15.538], [5.666, 8.129, 12.487], [6.07, 6.936, 16.364], [7.322, 1.882, 17.71], [0.127, 7.177, 15.872], [4.107, 3.24, 11.395], [0.757, 3.717, 17.581], [7.974, 7.952, 15.731], [2.918, 5.469, 16.529], [6.073, 4.785, 13.299], [4.022, 1.778, 14.725]]}, "structure_after_r2SCAN": {"cell_angstrom": [10.5, 10.5, 29.0], "elements": "Si Si O O Si O Si O O O O O Si O O O Si O O O O Si O O Si O O O O O Si O O O O O O Si O O Si O O O Si O O O O O O Si O Si O O O Si O Si Si O Si Si Si Si Si O Si O Si O O O O Hf O Hf O O Hf O O Hf Hf Hf O Hf Hf O Hf O O O O O O O O Hf Hf O O O Hf Hf O Hf O O O O O Hf O O Hf Hf O O O Hf O O O O O Hf O O O Hf Hf O O O O Hf Hf Hf O O O O O C Ga O O Ga C Ga Ga O O O O O O O Ga O Ga O O", "tags": "111011001010100101001111001110011000111011100111001000000111101000000110222122221111121121111222212122212212221121122211112111211122212211212121111111111111111111111", "positions_angstrom": [[9.674, 7.493, 11.647], [9.945, 4.579, 11.333], [9.468, 7.578, 10.046], [8.092, 8.083, 7.768], [0.219, 2.875, 9.069], [2.75, 3.492, 15.886], [3.524, 4.917, 7.794], [3.116, 3.634, 6.849], [2.039, 9.442, 10.599], [4.098, 6.416, 5.302], [6.189, 1.529, 11.798], [0.769, 2.7, 5.873], [1.399, 9.655, 12.105], [2.774, 8.664, 6.272], [2.64, 6.227, 7.435], [7.714, 1.509, 9.672], [5.498, 5.743, 5.934], [0.213, 4.284, 9.913], [1.29, 6.825, 5.346], [4.812, 10.078, 5.866], [4.373, 8.342, 10.1], [4.452, 4.536, 10.576], [10.35, 6.024, 11.983], [3.998, 0.411, 10.88], [6.309, 0.128, 6.06], [5.06, 5.32, 7.441], [8.331, 4.697, 11.125], [4.318, 5.953, 11.379], [3.403, 4.59, 9.352], [6.863, 2.955, 7.503], [2.055, 2.389, 6.829], [5.2, 1.967, 9.316], [2.25, 9.142, 13.38], [10.346, 6.828, 7.687], [1.585, 2.335, 8.387], [8.13, 5.674, 8.781], [0.926, 0.718, 12.326], [7.546, 0.857, 11.145], [7.542, 2.229, 14.474], [6.619, 6.899, 5.878], [10.298, 1.716, 11.743], [10.402, 1.718, 10.133], [8.26, 7.691, 12.41], [3.594, 10.123, 8.301], [2.75, 7.057, 6.041], [5.989, 4.378, 10.046], [6.567, 6.815, 10.412], [7.29, 9.759, 11.062], [6.418, 1.572, 5.301], [9.166, 7.465, 5.446], [8.822, 1.152, 12.069], [3.431, 10.082, 6.695], [10.021, 4.987, 5.936], [7.791, 7.989, 6.161], [2.642, 0.963, 6.331], [6.151, 4.342, 5.327], [6.517, 0.387, 7.645], [5.171, 7.322, 11.077], [0.078, 8.717, 12.111], [3.494, 9.704, 9.901], [4.836, 1.776, 10.894], [9.66, 3.036, 7.856], [7.255, 5.371, 10.101], [9.029, 7.041, 8.608], [10.364, 6.546, 6.076], [6.956, 3.012, 5.87], [6.589, 1.735, 8.531], [8.534, 3.008, 5.474], [9.867, 3.431, 6.281], [10.339, 3.281, 12.262], [7.12, 8.851, 12.42], [7.341, 9.453, 5.608], [6.454, 7.215, 23.22], [8.846, 8.964, 21.213], [3.646, 0.214, 23.168], [2.169, 8.092, 15.087], [6.125, 1.965, 21.41], [10.263, 0.211, 21.699], [6.453, 0.215, 23.221], [3.596, 8.966, 21.211], [0.717, 7.18, 17.882], [4.83, 9.001, 17.668], [8.223, 5.662, 15.004], [3.588, 1.977, 19.114], [8.939, 2.094, 15.782], [7.597, 8.964, 22.798], [4.55, 5.712, 17.478], [8.8, 2.092, 19.088], [5.012, 7.215, 21.694], [2.247, 3.393, 18.662], [5.924, 7.316, 17.844], [10.347, 3.753, 15.681], [7.224, 9.864, 13.667], [6.125, 5.464, 21.408], [3.596, 1.966, 21.212], [1.204, 0.211, 23.224], [3.596, 5.468, 21.212], [7.524, 0.27, 19.348], [8.894, 3.716, 23.173], [8.695, 5.31, 19.169], [2.349, 5.462, 22.799], [6.453, 3.716, 23.222], [0.874, 8.963, 21.411], [7.477, 7.008, 19.022], [7.599, 5.464, 22.799], [2.349, 1.962, 22.799], [2.107, 8.657, 17.052], [7.598, 1.964, 22.799], [1.204, 3.713, 23.227], [3.644, 3.714, 23.167], [4.751, 7.197, 19.552], [7.39, 9.019, 17.484], [8.846, 1.966, 21.214], [3.388, 8.957, 19.063], [10.123, 8.912, 17.621], [3.646, 7.215, 23.17], [10.261, 7.212, 21.699], [5.013, 3.716, 21.695], [4.782, 0.222, 19.568], [4.583, 3.727, 19.601], [10.037, 7.236, 19.582], [3.346, 5.326, 19.079], [0.874, 5.462, 21.412], [1.971, 0.834, 16.115], [10.038, 3.755, 19.622], [2.248, 7.211, 19.234], [0.873, 1.963, 21.414], [6.14, 0.293, 17.841], [7.596, 3.75, 18.952], [9.427, 0.184, 15.673], [1.205, 7.212, 23.224], [2.35, 8.961, 22.798], [10.262, 3.712, 21.7], [6.309, 0.02, 15.834], [8.895, 7.215, 23.173], [8.895, 0.213, 23.171], [10.05, 0.203, 19.459], [8.705, 9.035, 19.098], [5.013, 0.216, 21.696], [0.766, 0.141, 17.518], [6.124, 8.965, 21.408], [2.28, 0.217, 18.878], [8.846, 5.466, 21.214], [5.242, 4.297, 15.062], [1.89, 5.451, 17.349], [5.814, 4.468, 14.054], [6.189, 1.018, 14.263], [9.684, 5.81, 17.435], [10.413, 2.052, 17.566], [7.911, 9.582, 15.624], [7.713, 6.802, 15.354], [9.976, 5.534, 15.612], [3.51, 1.753, 15.706], [4.547, 1.627, 17.346], [3.404, 6.652, 14.975], [5.654, 8.121, 12.404], [6.554, 6.828, 15.874], [7.742, 1.744, 17.312], [0.598, 6.983, 15.445], [4.128, 3.158, 11.389], [1.212, 3.514, 17.076], [8.425, 7.842, 15.163], [3.421, 5.206, 16.059], [6.368, 4.644, 13.058], [4.463, 1.499, 14.207]]}, "run_times": ["melt and quench of 2 cells with the learned potential PET-MAD, 64 runs (165 atoms): 2,053 to 5,381 s each on 4 vCPUs (AMD EPYC, Intel Xeon).", "r²SCAN relaxation, 126 runs (165 atoms): 139 to 1,157 s each on 16 vCPUs (AMD EPYC, Intel Xeon).", "HSE06 single point, 4 runs (165 atoms): 400 to 751 s each on 16 vCPUs (AMD EPYC, Intel Xeon)."]}